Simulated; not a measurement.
{"what": "Modifying a surface, as before an etch: added HCl, on bare bixbyite Y₂O₃(111)", "coverage": "18 HCl molecules in the cell, which is 9.3 per nm², or 18 for each (1×1) cell of the unreconstructed face", "series": "The coverage changes, through 1, 3, 6, 9, 12 and 18 in the cell.", "method": "Plane-wave PAW DFT in our DFT code, with a smooth cutoff centred on 570 eV, a Γ-centred 2×2 mesh, a dipole correction, and Gaussian smearing of 0.02 eV, extrapolated to zero. Slabs and gases were relaxed in r²SCAN+rVV10. RPBE, rev-vdW-DF2 and HSE06 are single points on the r²SCAN+rVV10 structures and lattice, and of those only rev-vdW-DF2 has dispersion. The cell keeps the untreated lattice, so a modified layer can be strained. Energies have no zero-point, thermal or spin–orbit terms, and none is a barrier. Each slab's energy had a search for lower electronic states, spin-polarised ones included (a lighter one in HSE06). Each gas is the lowest of a few shapes, in each functional's own lowest spin, which needn't be the measured ground state.", "starting_surface": "Y₄₈O₇₂, over 194.0 Å². The slab was cut from the bulk crystal, with 3 trilayers, of which the lowest is held. Its back is bare and relaxed.", "search": "Basin hopping with short anneals, on the learned potentials PET-MAD-XS and PET-MAD-S (1.6), which have no spin, tried 11,569 structures, with the added atoms on the surface, in its bonds and beneath it. From the lowest, 400 more were tried on another learned potential. In at least one round the lowest there didn't count, as part of its layer had come off or stood too high. The lowest structures at a neighbouring coverage (after a further search) and with other added elements were also tried here, first on a learned potential. The surface's own atoms could move, but none was added or lost. A structure didn't count if a molecule had come off (but for a hydride that hydrogen bonds hold), if two like added atoms had bonded, if one lay among the held atoms, or if it stood over 6 Å above the starting top. As that limit had refused lower structures here, a last search of 7,132 more, and then on the other potential, allowed 9 Å. DFT calculated 28 of them and relaxed 22, with PET-MAD-S choosing the optimiser's steps. The lowest in this cell needn't be the real surface's form, nor one that it can reach.", "known_errors": "This surface's values haven't been checked against measurements. On elemental metals, r²SCAN+rVV10 overbound 14 measured adatoms by a mean 12% of their bonds (0.41 eV), and RPBE erred by 5%. Against nine measured enthalpies of reactions among main-group gases, the bare electronic energies were off by a mean 2% (0.16 eV) in r²SCAN+rVV10, 8% in RPBE, 5% in rev-vdW-DF2 and 2% in HSE06. Against four of tungsten's fluorides, which also lack spin–orbit coupling, r²SCAN+rVV10 overbound by a mean 7% (0.9 eV). Removal energies haven't been checked against measurements, and aren't etch rates. They can jump by several eV between coverages, with how well the hole heals. Of about 1,600 whose remaining atoms another calculation also reached, a fifth were over 10% lower with the rest in its lowest known form. RPBE's removal energies can be far below the others'. In one test each on Si, TiN and HfO₂, relaxing the slabs in RPBE at its own volume raised them by 1, 5 and 19% (up to 0.65 eV), which closed under a fifth of that difference. A second search, twice as hard and from another seed, ended over 0.05 eV a cell above or below the first in 3 of 78 plain overlayers, and in 33 of 76 rebuilt layers. Those 33 differed by a median 3% of the mean reaction energy (0.04 eV), and four by over 10%. On the same structures and one k-point, VASP differed from our DFT code by a mean 0.7% in both 173 reaction energies (0.01 eV) and 100 removal energies (0.03 eV). Lower structures can still have been missed. A rebuilt layer's shift of levels depends on the structure that its search ended in, which all the methods share. In 76 such layers a second search moved it by a mean 22% (0.24 eV) in r²SCAN+rVV10, and by up to 2 eV, with a change of sign. It moved 78 plain overlayers' shifts by a mean 4%, and seven of those by 0.05 to 0.5 eV.", "lowest_structure_in_r²SCAN+rVV10": "Back bonds broken in the cell: 22. Added atoms that lie beneath a neighbour, other than H on N, O or a halogen: 4. Atoms other than H, N, O, S and halogens that lie over 1.2 Å from the starting places that they best match: 4 Y (up to 7.9 Å; 2 lifted by over 1.5 Å, and at most 4.7). Still whole: 0 of the 18 HCl. New bonds among the surface's own atoms: 11 Y–O. Formed, and still on the surface: 2 H₂O (2 bonded to an atom of the surface).", "reaction_energies_eV (negative is downhill)": [{"reaction": "HCl(g) → HCl(surface, split or whole)", "mean_from_the_starting_surface": {"r²SCAN+rVV10": -1.8, "RPBE": -1.1, "rev-vdW-DF2": -1.57, "HSE06": -1.53}, "methods_on_its_sign": "they agree", "mean_from_12_to_18_in_the_cell": {"r²SCAN+rVV10": -0.94, "RPBE": -0.41, "rev-vdW-DF2": -0.78, "HSE06": -0.74}}], "taking_off_an_atom": {"about": "The energy to take one atom of the surface into the gas, alone or with ligands from within 5 Å. PET-MAD-S ranked up to 12 unlike atoms that have enough within that reach, mostly with only their own and the nearest others, and DFT relaxed what the easiest of those left behind. That had no further search, so each value is an upper bound on its reaction's energy in this cell. A lone atom was taken from a modified site. Bonds and moves are net changes, since a like atom can drop into the hole. Only these products were tried.", "from_this_surface": [{"leaves_as": "YCl₃(g)", "its_unpaired_electrons_in_r²SCAN+rVV10": 0, "energy_eV": {"r²SCAN+rVV10": 3.3, "RPBE": 1.58, "rev-vdW-DF2": 2.95, "HSE06": 2.44}, "methods_on_the_sign": "they agree", "bonds_cut": {"Y–O": 3, "Y–Cl": 3}, "net_bonds_gained_by_the_rest": {"Y–O": 2, "Y–Cl": -1}, "its_ligands": "It had 3 of its 3 ligands already.", "atoms_tried": 2, "largest_move_of_the_rest_Å": 4.18}, {"leaves_as": "H₂O(g)", "its_unpaired_electrons_in_r²SCAN+rVV10": 0, "energy_eV": {"r²SCAN+rVV10": 0.93, "RPBE": 0.08, "rev-vdW-DF2": 0.71, "HSE06": 0.55}, "methods_on_the_sign": "they agree", "bonds_cut": {"Y–O": 3, "O–H": 1}, "its_ligands": "It had 1 of its 2 ligands, and took 1 from other atoms.", "atoms_tried": 3, "largest_move_of_the_rest_Å": 1.46}]}, "the_modified_layer": {"about": "All in r²SCAN+rVV10, as means over each group. For the surface's own atoms, two numbers are the values before and after the modification. Bonds are judged by distance. A back bond joins two of the starting surface's atoms, other than H and terminal groups, and counts as broken once it's 25% longer or another atom has gone into it. ICOHP (more negative for a stronger covalent bond, and not a bond energy) and the bond order ICOBI come from our DFT code's own, still provisional projection, and compare only between bonds of the same elements. Bader's charges are left out where their basins are in doubt. Löwdin's depend on the projection, and show only trends. An H on an anion can lie near enough to Y to count as bonded to it, here and in the removals, which is only a contact.", "added_atoms": [{"atoms": "7 Cl, bonded to 2 Y", "height_over_those_Å": 1.33, "Bader_charge_e": -0.76, "Löwdin_charge_e": -0.39, "Cl–Y": {"length_Å": 2.736, "range_Å": [2.64, 2.87], "ICOHP_eV": -2.86, "ICOBI": 0.43}}, {"atoms": "5 Cl, bonded to 3 Y", "height_over_those_Å": 1.68, "Bader_charge_e": -0.77, "Löwdin_charge_e": -0.33, "Cl–Y": {"length_Å": 2.821, "range_Å": [2.7, 2.92], "ICOHP_eV": -2.34, "ICOBI": 0.33}}, {"atoms": "2 Cl, bonded to 3 Y, with at least one of those over 0.6 Å above it", "height_over_those_Å": 0.02, "Bader_charge_e": -0.78, "Löwdin_charge_e": -0.35, "Cl–Y": {"length_Å": 2.843, "range_Å": [2.77, 3.06], "ICOHP_eV": -2.23, "ICOBI": 0.31}}, {"atoms": "2 Cl, bonded to 1 Y", "height_over_those_Å": 0.96, "Bader_charge_e": -0.74, "Löwdin_charge_e": -0.45, "Cl–Y": {"length_Å": 2.562, "range_Å": [2.51, 2.61], "ICOHP_eV": -4.24, "ICOBI": 0.73}}, {"atoms": "1 Cl, bonded to 2 Y, with at least one of those over 0.6 Å above it", "height_over_those_Å": 0.91, "Bader_charge_e": -0.76, "Löwdin_charge_e": -0.38, "Cl–Y": {"length_Å": 2.704, "ICOHP_eV": -3.08, "ICOBI": 0.48}}, {"atoms": "1 Cl, bonded to 4 Y, with at least one of those over 0.6 Å above it", "height_over_those_Å": -0.27, "Bader_charge_e": -0.79, "Löwdin_charge_e": -0.23, "Cl–Y": {"length_Å": 2.81, "range_Å": [2.7, 2.93], "ICOHP_eV": -2.17, "ICOBI": 0.28}}, {"atoms": "18 H, bonded to 1 O", "height_over_those_Å": 0.61, "Bader_charge_e": 0.6, "Löwdin_charge_e": 0.4, "H–O": {"length_Å": 0.971, "ICOHP_eV": -9.19, "ICOBI": 0.76}}], "lowest_and_highest_added_atom_over_the_starting_top_Å": [-2.52, 6.11], "mean_distance_to_the_nearest_like_added_atom_Å": {"H": 2.6, "Cl": 3.45}, "the_surface's_atoms": [{"atoms": "12 O, bonded to 1 H of the added atoms", "rise_Å": 0.09, "Bader_charge_e": [-1.46, -1.37], "change_of_Löwdin_charge_e": 0.04, "back_bonds_an_atom": {"before": 3.5, "kept": 2.8, "broken": 0.8, "new": {"Y": 0.2}}, "kept_back_bonds": {"to": "Y", "length_Å": [2.26, 2.344], "ICOHP_eV": [-3.86, -2.93], "ICOBI": [0.521, 0.357]}}, {"atoms": "2 lifted O, bonded to 1 H of the added atoms", "rise_Å": 2.64, "Bader_charge_e": [-1.48, -1.32], "change_of_Löwdin_charge_e": 0.05, "back_bonds_an_atom": {"before": 3.5, "kept": 1.5, "broken": 2.0, "new": {"Y": 1.5}}, "kept_back_bonds": {"to": "Y", "length_Å": [2.267, 2.353], "ICOHP_eV": [-3.83, -2.87], "ICOBI": [0.51, 0.373]}}, {"atoms": "2 lifted O, bonded to 2 H of the added atoms", "rise_Å": 4.71, "Bader_charge_e": [-1.45, -1.23], "change_of_Löwdin_charge_e": 0.11, "back_bonds_an_atom": {"before": 3.0, "kept": 1.0, "broken": 2.0}, "kept_back_bonds": {"to": "Y", "length_Å": [2.174, 2.365], "ICOHP_eV": [-4.7, -2.93], "ICOBI": [0.651, 0.347]}}, {"atoms": "5 Y, bonded to 1 Cl of the added atoms", "rise_Å": 0.08, "Bader_charge_e": [2.19, 2.23], "change_of_Löwdin_charge_e": -0.01, "back_bonds_an_atom": {"before": 5.4, "kept": 5.2, "broken": 0.2, "new": {"O": 0.6}}, "kept_back_bonds": {"to": "O", "length_Å": [2.254, 2.302], "ICOHP_eV": [-3.81, -3.34], "ICOBI": [0.513, 0.431]}}, {"atoms": "6 Y, bonded to 2 Cl of the added atoms", "rise_Å": -0.06, "Bader_charge_e": [2.19, 2.21], "change_of_Löwdin_charge_e": -0.05, "back_bonds_an_atom": {"before": 5.5, "kept": 4.7, "broken": 0.8, "new": {"O": 0.2}}, "kept_back_bonds": {"to": "O", "length_Å": [2.283, 2.286], "ICOHP_eV": [-3.63, -3.49], "ICOBI": [0.494, 0.458]}}, {"atoms": "3 Y, bonded to 3 Cl of the added atoms", "rise_Å": -0.01, "Bader_charge_e": [2.2, 2.21], "change_of_Löwdin_charge_e": -0.09, "back_bonds_an_atom": {"before": 5.3, "kept": 3.7, "broken": 1.7, "new": {"O": 0.3}}, "kept_back_bonds": {"to": "O", "length_Å": [2.278, 2.272], "ICOHP_eV": [-3.67, -3.54], "ICOBI": [0.504, 0.472]}}, {"atoms": "2 Y, bonded to 4 Cl of the added atoms", "rise_Å": 1.16, "Bader_charge_e": [2.19, 2.22], "change_of_Löwdin_charge_e": -0.05, "back_bonds_an_atom": {"before": 5.0, "kept": 2.5, "broken": 2.5, "new": {"O": 1.0}}, "kept_back_bonds": {"to": "O", "length_Å": [2.231, 2.287], "ICOHP_eV": [-4.2, -3.44], "ICOBI": [0.574, 0.47]}}, {"atoms": "1 lifted Y, bonded to 4 Cl of the added atoms", "rise_Å": 4.34, "Bader_charge_e": [2.19, 2.22], "change_of_Löwdin_charge_e": -0.1, "back_bonds_an_atom": {"before": 5.0, "kept": 3.0, "broken": 2.0}, "kept_back_bonds": {"to": "O", "length_Å": [2.222, 2.377], "ICOHP_eV": [-4.25, -2.79], "ICOBI": [0.578, 0.348]}}, {"atoms": "1 lifted Y, bonded to 5 Cl of the added atoms", "rise_Å": 4.71, "Bader_charge_e": [2.18, 2.21], "change_of_Löwdin_charge_e": -0.11, "back_bonds_an_atom": {"before": 5.0, "kept": 1.0, "broken": 4.0, "new": {"O": 1.0}}, "kept_back_bonds": {"to": "O", "length_Å": [2.183, 2.372], "ICOHP_eV": [-4.58, -2.8], "ICOBI": [0.644, 0.341]}}], "broken_back_bonds_in_the_cell": 22}, "levels_eV": {"about": "The edges are the highest filled and lowest empty levels on the mesh, from the vacuum over the top face. The whole slab's are often states of its untreated back, so the upper half's take only levels with a third or more of their weight above about the starting slab's middle, and can jump by 1 eV or more as a level crosses that share. They are a thin slab's, which may be surface states, and aren't the bulk's ionisation energy or electron affinity.", "edges": {"r²SCAN+rVV10": {"before": {"whole_slab": [-5.7, -2.19], "upper_half": [-5.7, -2.19]}, "after": {"whole_slab": [-7.12, -3.69], "upper_half": [-7.12, -2.92]}}, "HSE06": {"before": {"whole_slab": [-6.37, -1.99], "upper_half": [-6.37, -1.99]}, "after": {"whole_slab": [-7.74, -3.54], "upper_half": [-7.74, -2.52]}}}, "rise_of_the_vacuum_level_over_the_held_atoms'_potential": {"r²SCAN+rVV10": 1.58, "RPBE": 1.62, "rev-vdW-DF2": 1.44, "HSE06": 1.63}}, "other_structures": {"others_that_r²SCAN+rVV10_relaxed_to_within_0.01_to_0.2_eV_a_cell": 1, "some_with_other_sites_or_bonds (which needn't be the next lowest)": [{"r²SCAN+rVV10_energy_above_this_one_eV_a_cell": 0.23, "added_atoms": "18 H bonded to 1 O; 8 Cl bonded to 3 Y; 5 Cl bonded to 2 Y; 3 Cl bonded to 1 Y; 2 Cl bonded to 3 Y, with at least one of those over 0.6 Å above it. Broken bonds of the surface's own: 21. New ones: 10."}, {"r²SCAN+rVV10_energy_above_this_one_eV_a_cell": 0.35, "added_atoms": "18 H bonded to 1 O; 8 Cl bonded to 3 Y; 4 Cl bonded to 1 Y; 4 Cl bonded to 2 Y; 2 Cl bonded to 3 Y, with at least one of those over 0.6 Å above it. Broken bonds of the surface's own: 21. New ones: 10."}, {"r²SCAN+rVV10_energy_above_this_one_eV_a_cell": 0.45, "added_atoms": "18 H bonded to 1 O; 6 Cl bonded to 2 Y; 4 Cl bonded to 1 Y; 3 Cl bonded to 3 Y; 2 Cl bonded to 3 Y, with at least one of those over 0.6 Å above it; 2 Cl bonded to 4 Y, with at least one of those over 0.6 Å above it; 1 Cl bonded to 2 Y, with at least one of those over 0.6 Å above it. Broken bonds of the surface's own: 22. New ones: 10."}]}, "structure": {"about": "Relaxed in r²SCAN+rVV10, in Cartesian Å, and without its 40 deepest atoms.", "cell": [[14.966, 0.0, 0.0], [-7.483, 12.961, 0.0], [0.0, 0.0, 28.0]], "added": ["H 2.52 10.49 16.14", "Cl 7.55 2.69 16.06", "H 2.03 9.18 15.42", "Cl 9.84 0.12 15.29", "H 5.45 2.70 14.56", "Cl -0.55 12.15 13.70", "H 5.10 2.31 13.06", "Cl 0.83 8.84 13.05", "Cl 9.33 3.81 12.98", "H 10.39 0.75 12.80", "Cl 4.51 11.40 12.77", "H 9.39 6.17 11.43", "Cl 7.17 1.97 11.18", "Cl 11.66 2.13 11.09", "H 6.17 11.54 11.07", "H -1.84 5.28 11.06", "H 0.09 8.72 11.05", "H -5.59 12.22 11.01", "Cl 7.46 8.76 10.93", "Cl -3.71 8.56 10.92", "Cl 5.54 5.39 10.89", "H 0.99 11.63 10.85", "Cl 3.80 8.65 10.79", "Cl -2.11 11.72 10.79", "Cl 1.76 5.37 10.71", "Cl 3.66 2.02 10.68", "Cl -0.09 1.99 10.38", "H 6.23 0.64 9.47", "H 3.07 4.02 9.12", "H 0.67 3.99 9.05", "H 0.19 11.83 8.90", "Cl 9.18 0.82 8.89", "H 1.89 1.83 8.82", "Cl 12.33 0.77 8.21", "H 9.80 3.57 7.77", "H 6.76 0.19 7.52"], "others": ["O 2.46 10.03 15.30", "Y 8.05 1.60 13.85", "O 5.79 2.31 13.74", "Y 1.90 11.21 13.34", "O 9.62 0.36 12.35", "O 1.80 11.11 10.91", "O 9.39 5.81 10.53", "Y 3.63 12.39 10.39", "Y 9.28 3.55 10.29", "O 5.89 11.75 10.17", "O -1.88 5.37 10.10", "O -5.63 11.94 10.09", "O -0.07 8.65 10.08", "Y -5.60 9.72 9.29", "Y 5.72 3.20 9.17", "Y 7.53 6.48 9.14", "Y 1.88 9.60 9.07", "Y 3.79 6.55 9.06", "Y 11.16 6.40 9.04", "Y -0.10 6.58 9.03", "Y -1.85 9.71 9.02", "O 7.64 4.23 8.98", "Y 12.94 3.37 8.95", "Y -3.71 12.83 8.89", "Y 5.62 9.72 8.88", "O 10.87 4.14 8.85", "Y 7.54 12.75 8.84", "O 5.79 0.94 8.66", "O 3.67 10.90 8.64", "O 5.70 7.57 8.58", "O 0.10 10.94 8.53", "O 1.88 7.46 8.49", "O -2.04 7.63 8.49", "O 3.73 4.31 8.47", "O 9.40 7.71 8.38", "O 0.07 4.29 8.34", "O -3.87 10.63 8.31", "O 7.64 10.57 8.19", "O 1.98 1.11 8.18", "O 5.72 3.24 6.99", "O 7.48 6.31 6.96", "O 9.35 3.28 6.93", "O 11.30 6.16 6.79", "O 3.90 6.63 6.78", "O 14.91 0.03 6.74", "O 1.90 9.54 6.72", "O -1.67 9.82 6.72", "O -0.19 6.54 6.72", "O -1.97 3.42 6.72", "O -3.49 12.92 6.66", "O 5.42 9.60 6.65", "O 7.13 0.02 6.61", "Y -2.11 7.67 6.22", "Y 1.86 7.30 6.21", "Y 0.24 10.86 6.17", "Y 3.95 4.47 6.14", "Y 9.36 7.29 6.14", "Y 9.13 1.18 6.12", "Y 7.47 4.32 6.10", "Y 3.68 10.83 6.06", "Y 0.02 4.39 6.01", "Y -3.67 10.75 6.00", "Y 5.84 7.48 5.96", "Y 7.19 10.82 5.89", "Y 1.97 0.79 5.87", "Y 11.08 4.18 5.78", "Y 5.49 1.37 5.78", "Y 13.29 1.33 5.75", "O -5.70 11.52 5.42", "O 0.37 2.27 5.39", "O 5.33 12.16 5.38", "O 2.00 12.13 5.37", "O 1.99 5.13 5.36", "O -4.02 8.65 5.36", "O 7.80 8.61 5.24", "O 3.58 2.46 5.20", "O 11.02 1.88 5.18", "O 5.69 5.27 4.99", "O 7.58 2.26 4.98", "O 9.23 5.36 4.97"]}, "beyond_DFT": {"method": "The RPA is exact exchange and the random-phase approximation's correlation on PBEsol's orbitals, in our DFT code, as single points without spin on the r²SCAN+rVV10 structures, and rSE adds renormalised single excitations. The slabs have one shifted k-point, or 2×2 where that needed a large correction, and 10 Å or more of vacuum, and the response a cutoff of 200 eV, with our DFT code's own corrections for the mesh and that cutoff. A 2×2 mesh moved three such energies by at most 2%, and six with large corrections by 1 to 22% (about 0.02 eV at most). 400 eV moved three on Si(100) by about 1%. These values haven't been checked against measurements.", "k_mesh": "1×1", "reaction": "HCl(g) → HCl(surface, split or whole)", "mean_from_the_starting_surface_eV": {"RPA": -1.6, "RPA+rSE": -1.63}, "doubts": ["rSE may overbind on a metal with an empty d shell: against 13 measured adsorptions on TiO₂ it did so by a mean 29% (0.23 eV), where the plain RPA erred by 8%."]}, "run_times": ["r²SCAN+rVV10 relaxation of the starting surface in our DFT code, with other functionals' single points (120 atoms): 1,367 s on 16 vCPUs (Intel Xeon).", "r²SCAN+rVV10 relaxations of a gas in our DFT code, with other functionals' single points, 3 runs (2 to 4 atoms): 227 to 800 s each on 8 vCPUs (AMD EPYC).", "relaxations with the treatment undone, on the learned potential PET-MAD-S (1.6): 32 s on 16 vCPUs (AMD EPYC 9755).", "HSE06 single points in our DFT code, from r²SCAN+rVV10's states (120 atoms): 60 s on one H200.", "basin hopping on the learned potentials PET-MAD-XS and PET-MAD-S (1.6), 5 runs (156 atoms): 4,887 to 11,913 s each on 16 vCPUs (AMD EPYC, Intel Xeon).", "random changes to structures, with no calculation, 4 runs: 5 to 8 s each on 4 vCPUs (AMD EPYC, Intel Xeon).", "relaxations with a learned potential, and not DFT, 9 runs (156 atoms): 2 to 44 s each on one shared H100.", "r²SCAN+rVV10 relaxations of a coverage's candidates in our DFT code, with other functionals' single points, 3 runs (156 atoms): 2,621 to 5,559 s each on 16 vCPUs (AMD EPYC, AMD EPYC 9755, Intel Xeon 6975P-C).", "r²SCAN+rVV10 relaxations of the surfaces that products leave behind, in our DFT code, with other functionals' single points (152 atoms): 6,639 s on 16 vCPUs (AMD EPYC 9755).", "HSE06 single points in our DFT code, from r²SCAN+rVV10's states (156 atoms): 192 s on one H100.", "the RPA on PBEsol's orbitals, in our DFT code, 3 runs (2 to 156 atoms): 12 to 197 s each on one H100."]}